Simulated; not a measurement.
{"formula": "RuC4O4F6", "space_group": "P-1", "property": "a calculation that gave no result", "of": {"calculation": "magnetocrystalline anisotropy", "settings": {"functional": "r2SCAN", "self-consistent": false}}, "method": {"name": "magnetocrystalline anisotropy, for the crystal as relaxed in r²SCAN+rVV10", "program": "dft"}, "notes": ["The remaining notes are on the crystal's structure and ground state.", "Without a U, the gap in r²SCAN+rVV10 of a compound with moments on an open d shell can be several times too narrow.", "r²SCAN+rVV10 can choose the wrong magnetic order, or give one to a crystal that really has none."], "caution": "The crystal's structure or ground state is in some doubt; see the notes after the results.", "structure": {"cell": {"a": 5.248, "b": 8.659, "c": 8.179, "alpha": 86.96, "beta": 80.61, "gamma": 85.16}, "sites": [["Ru", "2i", 0.1741, 0.4637, 0.0618], ["C", "2i", 0.0431, 0.2309, 0.8628], ["C", "2i", 0.0551, 0.0721, 0.7843], ["C", "2i", 0.299, 0.6242, 0.7425], ["C", "2i", 0.4776, 0.7018, 0.599], ["O", "2i", 0.0624, 0.6303, 0.7385], ["O", "2i", 0.1377, 0.674, 0.1704], ["O", "2i", 0.2119, 0.2527, 0.9498], ["O", "2i", 0.4101, 0.562, 0.8593], ["F", "2i", 0.1813, 0.9731, 0.2125], ["F", "2i", 0.1711, 0.0815, 0.626], ["F", "2i", 0.1913, 0.9631, 0.864], ["F", "2i", 0.348, 0.7602, 0.4811], ["F", "2i", 0.3319, 0.4007, 0.4682], ["F", "2i", 0.4118, 0.1855, 0.3403]], "relaxed_in": "r²SCAN+rVV10", "starting_structure": "a measured one from the Crystallography Open Database"}, "ground_state": {"method": "r²SCAN+rVV10", "program": "dft", "energy_above_hull_meV_per_atom": 134, "magnetic_order": "ferromagnetic", "kind_of_order_is_decided_in_this_method": false}, "notes_on_the_results": {"notes": ["The anisotropy is not settled, since second variation couldn't be solved, and self-consistent runs alone aren't made for an order of so low a symmetry. The finest k-mesh has 45 points, with a smearing of 0.05 eV.", "The remaining notes are on the crystal's structure and ground state.", "The crystal's relaxation moved far from the starting structure.", "Its volume ends 9% smaller and its cell's c ends 10% shorter than in the measured structure from which it began. The calculation leaves out thermal and zero-point expansion.", "The magnetic order is undecided, since the lowest states are too close to rank with confidence.", "The ground state leaves out spin–orbit coupling, which is strong on Ru, and can change or remove the moments, and with them the order and any gap."]}, "run_times": {"this_calculation": ["r²SCAN single point with force-theorem magnetic anisotropy, stopped by an error (30 atoms, 45 k-points, spin-polarised): 43 s on 16 vCPUs (AMD EPYC).", "r²SCAN single point (30 atoms, 45 k-points, spin-polarised): 26 s on 16 vCPUs (AMD EPYC).", "pymatgen, Ewald sums of magnetic dipoles: 1 s on 4 vCPUs (AMD EPYC).", "Together these used 18 vCPU-minutes."]}}